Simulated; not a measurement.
{"formula": "SrCaSe2", "space_group": "P4/mmm", "property": "refractive index and optical absorption", "method": {"name": "r²SCAN+rVV10 by independent particles, moved to HSE06's gap, without excitons, local fields, phonons or spin–orbit coupling", "program": "dft", "known_error": "In our tests on 54 crystals with direct gaps over 1.2 eV, it missed the refractive index measured below the gap by 3% on average, while Abbe numbers were about a quarter too high, and absorption near the edge was often only half the measured."}, "notes": ["The onsets share the error of HSE06's gap. In our tests on 150 semiconductors to which it gave 1 to 4 eV, HSE06 missed the measured gap by 0.3 eV on average, and was up to about 1 eV too narrow in ionic ones.", "The remaining notes are on the crystal's structure and ground state.", "The gap in r²SCAN+rVV10 is typically 20 to 30% too narrow, by our tests."], "caution": "Some of these results are doubtful; see the notes after them.", "values": {"refractive_index_at_long_wavelengths": 2.21, "electronic_permittivity": 4.89, "refractive_index_at_589_nm": 2.32, "birefringence_at_long_wavelengths": 0.001, "birefringence_at_589_nm": 0.002, "abbe_number": 15, "onset_of_direct_absorption_at_1_per_μm_eV": 3.64, "onset_above_band_gap_eV": 0.62, "onset_of_direct_absorption_at_10_per_μm_eV": 3.89, "direct_absorption_at_589_nm_per_μm": 0, "efficiency_of_an_ideal_solar_cell_0.5_μm_thick_by_direct_absorption_percent": 0.8}, "structure": {"cell": {"a": 4.307, "c": 6.087}, "sites": [["Sr", "1a", 0, 0, 0], ["Ca", "1d", 0.5, 0.5, 0.5], ["Se", "1b", 0, 0, 0.5], ["Se", "1c", 0.5, 0.5, 0]], "relaxed_in": "r²SCAN+rVV10", "starting_structure": "a calculated one from the Alexandria database"}, "ground_state": {"method": "r²SCAN+rVV10", "program": "dft", "energy_above_hull_meV_per_atom": 28, "magnetic_order": "none"}, "notes_on_the_results": {"notes": ["Every transition is moved up by 0.50 eV, which makes the least direct gap 3.02 eV, as in HSE06. That is also its band gap.", "The transition across r²SCAN+rVV10's least direct gap, at Γ, is weak: its Kane energy 2|p|²/m is 0.06 eV, as a mean over polarisations (0.10 across c and 0.00 along c). That is summed over the 3 transitions within about 0.03 eV of the lowest. The first transition at that point whose mean Kane energy is 1 eV or more lies 0.78 eV higher.", "Direct absorption that is under 1 per μm, but can still matter in a thick piece, begins at the least direct gap of 3.02 eV.", "Some polarisation reaches 1 per μm at 3.61 eV, and at 3.71 eV all of them do, a spread of 0.10 eV. By axis, it is first reached at 3.61 eV across c and 3.71 eV along c.", "Up to 10 eV, the mean ε₂, smoothed by 0.1 eV, has peaks of 7.3 at 6.5 eV and 7.1 at 7.8 eV.", "Sunlight (AM1.5G) offers 1.8 mA/cm² above the band gap of 3.02 eV, of which a film 500 nm thick on a mirror, with no reflection at its front, absorbs 0.3. With only the radiative loss of a perfect absorber with that gap, a film's efficiency would be 0.8%.", "Spin–orbit coupling, which is left out, narrows the least direct gap by 0.15 eV, and may move the onsets by as much.", "The remaining notes are on the crystal's structure and ground state.", "Another structure of this formula, one from Alexandria in space group R-3m, lies 18 meV per atom below the crystal."]}, "run_times": {"this_property": ["HSE06 single point with band energies (4 atoms, 108 k-points, bands at 2 k-points): 9 s on 16 vCPUs (AMD EPYC).", "r²SCAN+rVV10 single point with independent-particle optics (4 atoms, 150 k-points, 75-point k-mesh for the optics, 57 bands, k·p interpolation between the k-points): 24 s on 4 vCPUs (AMD EPYC).", "r²SCAN+rVV10 single point with independent-particle optics (4 atoms, 150 k-points, 1 k-point for the optics, 20 empty bands): 9 s on 4 vCPUs (AMD EPYC).", "Together these used 4.6 vCPU-minutes."]}}